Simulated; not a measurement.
{"formula": "Sr4Sb3", "space_group": "I-43d", "property": "plasma frequency and Fermi velocity", "method": {"name": "r²SCAN+rVV10", "program": "The DFT code and BoltzTraP2 26.3.1", "known_error": "In our tests on 28 metals, its plasma frequencies missed the measured ones by 13% in the median and were mostly too high, most of all in the magnets Fe and FeSn, at 1.7 and 2.6 times the measured."}, "notes": ["BoltzTraP2 interpolated the bands from 56 irreducible k-points. The sums over the Fermi surface are at 300 K, without spin–orbit coupling. The plasma frequency is Drude's, unscreened. All electrons are taken to have one mean free path λ, which isn't calculated. Correlations that make electrons heavier are left out."], "caution": "The crystal's structure or ground state is in some doubt; see the notes after the results.", "values": {"plasma_frequency_eV": 1.76, "rms_fermi_velocity_1e5_m_per_s": 2.18, "resistivity_times_mean_free_path_1e-16_ohm_m2": 39.1}, "structure": {"cell": {"a": 9.945}, "sites": [["Sr", "16c", 0.0731, 0.0731, 0.0731], ["Sb", "12a", 0.375, 0, 0.25]], "relaxed_in": "r²SCAN+rVV10", "starting_structure": "a calculated one, made by putting other elements into a structure from the Materials Project or the Crystallography Open Database and relaxing it with the learned potential PET-OMat"}, "ground_state": {"method": "r²SCAN+rVV10", "program": "dft", "energy_above_hull_meV_per_atom": 30, "magnetic_order": "none"}, "notes_on_the_results": {"notes": ["On their own k-mesh, these sums have 0.88 states per eV and atom at the Fermi level.", "The remaining notes are on the crystal's structure and ground state.", "The crystal lies 30 meV per atom above another structure of this formula, one from OQMD in space group Pbam.", "Spin–orbit coupling takes the ground state's density of states at the Fermi level from 0.84 to 0.61 per eV per atom. So large a change may come from a sharp peak, and is then unreliable."]}, "run_times": {"this_property": ["r²SCAN+rVV10 single point with band energies, 5 runs (14 atoms, 5×5×5 k-mesh): from 10 s (bands at 16 k-points) to 69 s (bands at 320 k-points) on 16 vCPUs, summing to 2.6 min.", "BoltzTraP2, band interpolation and Boltzmann transport, 3 runs (14 atoms): from 4 s (7 bands, 16 irreducible k-points) to 5 s (8 bands, 29 irreducible k-points) on 4 vCPUs (AMD EPYC), summing to 13 s.", "Together these used 43 vCPU-minutes."]}}